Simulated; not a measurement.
{"formula": "Ca4Pd4Si3", "space_group": "C2/c", "property": "electric field gradients and quadrupole couplings", "method": {"name": "r²SCAN", "program": "our DFT code", "known_error": "In our tests on 74 crystals, 83 quadrupole couplings of various elements lay typically 10% from the measured ones, and within 25% four times in five, though small ones can be far off."}, "notes": ["The gradients are for atoms at rest. Vzz is the tensor's principal value of largest size. A coupling is the size of eQVzz/h, for the isotope's tabulated quadrupole moment Q (Stone, IAEA, INDC(NDS)-0833, 2021). A site's number counts its element's sites in the structure's order."], "caution": "Some of these results are doubtful; see the notes after them.", "values": {"sites": {"Ca1": {"Vzz_1e21_V_per_m2": -2.77, "asymmetry": 0.88, "Vzz_axis": "at 37° to its shortest bond (to Pd)", "isotope": "43Ca", "quadrupole_coupling_size_MHz": 2.73, "highest_NQR_line_MHz": 0.536}, "Ca2": {"Vzz_1e21_V_per_m2": -2.24, "asymmetry": 0.29, "Vzz_axis": "at 44° to its shortest bond (to Pd)", "isotope": "43Ca", "quadrupole_coupling_size_MHz": 2.21, "highest_NQR_line_MHz": 0.469}, "Pd1": {"Vzz_1e21_V_per_m2": 14.2, "asymmetry": 0.25, "isotope": "105Pd", "quadrupole_coupling_size_MHz": 227, "highest_NQR_line_MHz": 67.2}, "Pd2": {"Vzz_1e21_V_per_m2": 9.9, "asymmetry": 0.46, "isotope": "105Pd", "quadrupole_coupling_size_MHz": 158, "highest_NQR_line_MHz": 45.7}, "Si1": {"Vzz_1e21_V_per_m2": -1.49, "asymmetry": 0.67}, "Si2": {"Vzz_1e21_V_per_m2": -1.16, "asymmetry": 0.79}}}, "structure": {"cell": {"a": 20.845, "b": 5.68, "c": 7.825, "beta": 109.33}, "sites": [["Ca", "8f", 0.0676, 0.1336, 0.1736], ["Ca", "8f", 0.1695, 0.3754, 0.9068], ["Pd", "8f", 0.0616, 0.364, 0.5245], ["Pd", "8f", 0.2217, 0.1366, 0.3206], ["Si", "4e", 0, 0.6163, 0.25], ["Si", "8f", 0.1721, 0.1324, 0.5669]], "relaxed_in": "r²SCAN", "starting_structure": "a calculated one from the Materials Project"}, "ground_state": {"method": "r²SCAN", "program": "our DFT code", "energy_above_hull_meV_per_atom": 0, "magnetic_order": "none"}, "notes_on_the_results": {"notes": ["The gradient at Pd1 and Pd2 is what is left of large parts that cancel. In our repeats of gradients over 0.3 × 10²¹ V/m² that passed our other checks, our DFT code's and VASP's sizes differed by over a quarter at 3 of 36 sites of Pd and 12 of 55 of Pt.", "At Pd1, Pd2, Si1 and Si2, a coarser mesh of k-points may change the gradient by up to a quarter, or by 0.04 × 10²¹ V/m² where it is small.", "Where the asymmetry is near 1, Vzz's sign and axis say little."]}, "run_times": {"this_property": ["Our DFT code, r²SCAN single point with electric field gradients, 2 runs (22 atoms): 18 s (200 k-points) and 38 s (480 k-points) on 16 vCPUs (AMD EPYC)."]}}